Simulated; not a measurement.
{"title": "SiH₂Cl₂(g) → SiHCl₂* + H*, at the two atoms of one dimer (bare Si and bare Si) on Si(001)-2×1, with one Sn atom in the nearest like top site that isn't bonded to the site", "sort": "dissociative adsorption", "process": "epitaxy on Si from the vapour, or its doping, pretreatment or contamination", "equation": "SiH₂Cl₂(g) → SiHCl₂* + H*", "surface": "Si(001)-2×1, with one Sn atom in the nearest like top site that isn't bonded to the site: rows of dimers, eight to a cell. It is clean. The site is the two atoms of one dimer (Si and Si), which are bare. In the equation, * marks a group on the surface.", "molecules": ["dichlorosilane"], "series": [{"series": "dissociative adsorption, as a guest atom changes (reaction: SiH₂Cl₂(g) → SiHCl₂* + H*; crystal: Si; face: (001)-2×1; cover of the other sites: none; at the two atoms of one dimer (bare Si and bare Si))", "what_changes": "a guest atom", "here": "with one Sn atom in the nearest like top site that isn't bonded to the site"}, {"series": "dissociative adsorption, as the reaction changes (crystal: Si; face: (001)-2×1; cover of the other sites: none; a guest atom: with one Sn atom in the nearest like top site that isn't bonded to the site; at the two atoms of one dimer (bare Si and bare Si))", "what_changes": "the reaction", "here": "SiH₂Cl₂(g) → SiHCl₂* + H*"}], "method": {"slab": "The slab has 7 atomic layers, and was built at the bulk's r²SCAN+rVV10 lattice constants. Its lowest two layers are held, as is the underside's ending of H. The top's reconstruction and cover were chosen, and weren't tested against others. For this record DFT relaxed all but the 64 held atoms of the slab's 144 (SnSi₁₁₁H₃₂), in a periodic cell of 15.37 by 15.37 Å at 90° (2.36 nm²) that is 25 Å high.", "dft": "Plane-wave PAW DFT in our DFT code, with a cutoff of 510 eV (around which the plane waves fade out), the single k-point (0.25, 0.25), Gaussian smearing of 0.02 eV and a dipole correction. Each gas is one molecule in a box, at the same cutoff. Structures were converged on r²SCAN+rVV10's own forces, to 0.03 eV/Å unless a doubt says otherwise, by our optimiser, in which a learned potential only chooses the next point. Each energy is then a single point with a search for lower electronic states, magnetic ones included. The values in HSE06-D3(BJ), rev-vdW-DF2 and RPBE are such single points on r²SCAN+rVV10's structures, and not those methods' own minima or saddles. RPBE has no dispersion term, so can put a state that dispersion binds, as it does a large adsorbed molecule, far too high.", "search": "Paths were searched with the potential PET-MAD (PET-MAD-S 1.6, learned from r²SCAN without spin), with D3(BJ) added. From 2 choices of reacting atoms it relaxed 211 poses with the bonds half made, tried to climb from 25 of them to saddles, and drove the bonds from 20 other starts, and found 13 paths, repeats included. Some of those tries were on this slab with its other bare atoms of group IV capped by H, since the potential can let them catch the fragments. A saddle from there was only a first guess on the bare slab. 2 of the lowest paths were then tried in DFT. The record gives one that runs downhill from the gas if there is one, and otherwise the lowest, preferring those without side reactions. Each saddle has a negative curvature in DFT, and was followed down on both sides. A lower path, or another reaction altogether, may exist. Any barrier between the gas and the path's start wasn't searched for in DFT.", "zero_point_terms": "They are harmonic, from the vibrations of 11 atoms at and around the reacting bonds, with all the others held. Each is for r²SCAN+rVV10's own states, and needn't suit a method whose value is between others.", "warnings": "The optimiser's points go through the program's interface for dynamics, which can warn of a trajectory's energy whenever the search jumps to an unrelated structure. A real change of electronic state at a given structure shows against its single point, and is then listed as a doubt."}, "known_errors": ["This sort of step missed our check against measurements. Against 3 measured activation energies of hydrides' and HCl's sticking on Si(001) and Ge(001), with zero-point terms added and the lowest of our mechanisms for each, r²SCAN+rVV10 was off by 0.33 eV on average (98% of their mean size), and too low in each. On the same structures the error was 0.26 eV (77%) in HSE06-D3(BJ), 0.21 eV (62%) in rev-vdW-DF2, 0.19 eV (57%) in RPBE. An apparent activation energy of sticking is only a rough measure of the saddle's energy from the gas.", "In 94 random steps of this kind, a second search with two to four times the tries found a path more than 0.1 eV lower, or one with no barrier, in 6, where barriers averaged 1.0 eV. Six slower ones hadn't ended, and neither search can find a mechanism that wasn't among its routes.", "On our structures, mostly of non-metals, VASP's single points repeated 133 of r²SCAN+rVV10's barriers to 0.008 eV on average (1% of their mean size), and 159 reaction energies to 0.012 eV (1%). A finer k-mesh moved such values by under 0.01 eV on average (under 1%), and by 0.17 eV at most.", "Energies are electronic ones, extrapolated to no smearing, with no zero-point, thermal or entropy terms and no spin–orbit coupling. They hold for this slab and coverage, and the slab's size wasn't varied for this case."], "doubts": ["Some of these results are doubtful; see the notes after them."], "reacting_bonds": {"site_and_mechanism": "SiHCl₂ goes to a surface Si atom and H to the other", "bonds_to_form": ["Si145–Si12", "H148–Si11"], "bonds_to_break": ["Si145–H148"]}, "outcome": "One saddle was found on the path.", "values": [{"quantity": "barrier", "definition": "The energy of the saddle less that of the adsorbed complex. The path itself starts 0.15 eV above the latter, and no barrier between those two was calculated.", "eV": {"r²SCAN+rVV10": 0.31, "HSE06-D3(BJ)": 0.31, "rev-vdW-DF2": 0.37, "RPBE": 0.23}, "agreement": "The slab's 3 methods with dispersion span 0.06 eV, or 19% of r²SCAN+rVV10's value.", "zero_point_term_to_add_eV": {"r²SCAN+rVV10": -0.02}}, {"quantity": "saddle's energy from the gas", "definition": "The energy of the saddle less that of the reactants apart. It's negative where the saddle lies below the gas's level.", "eV": {"r²SCAN+rVV10": -0.22, "HSE06-D3(BJ)": -0.37, "rev-vdW-DF2": -0.15, "RPBE": 0.4}, "agreement": "The slab's 3 methods with dispersion agree on the sign, and span 0.22 eV, or 100% of r²SCAN+rVV10's value. RPBE, without dispersion, has the opposite sign to r²SCAN+rVV10.", "zero_point_term_to_add_eV": {"r²SCAN+rVV10": -0.01}}, {"quantity": "reverse barrier", "definition": "The energy of the saddle less that of the path's end.", "eV": {"r²SCAN+rVV10": 2.12, "HSE06-D3(BJ)": 2.11, "rev-vdW-DF2": 2.0, "RPBE": 1.99}, "agreement": "The slab's 3 methods with dispersion span 0.12 eV, or 6% of r²SCAN+rVV10's value.", "zero_point_term_to_add_eV": {"r²SCAN+rVV10": -0.03}}, {"quantity": "largest rise", "definition": "Each method's own largest rise from one state to a later one, between the reactants and the products, among the states that it calculated. In r²SCAN+rVV10 it's from the adsorbed complex to the saddle.", "eV": {"r²SCAN+rVV10": 0.31, "HSE06-D3(BJ)": 0.31, "rev-vdW-DF2": 0.37, "RPBE": 0.4}, "agreement": "The slab's 3 methods with dispersion span 0.06 eV, or 19% of r²SCAN+rVV10's value.", "zero_point_term_to_add_eV": {"r²SCAN+rVV10": -0.02}}, {"quantity": "adsorption energy", "definition": "The energy of the adsorbed complex less that of the reactants apart. It's negative where the gas binds, before it reacts. Only places near the reacting sites were searched.", "eV": {"r²SCAN+rVV10": -0.53, "HSE06-D3(BJ)": -0.68, "rev-vdW-DF2": -0.51, "RPBE": 0.17}, "agreement": "The slab's 3 methods with dispersion agree on the sign, and span 0.17 eV, or 32% of r²SCAN+rVV10's value. RPBE, without dispersion, has the opposite sign to r²SCAN+rVV10.", "zero_point_term_to_add_eV": {"r²SCAN+rVV10": 0.01}}, {"quantity": "reaction energy", "definition": "The energy of the path's end less that of the reactants apart. It's negative where the step releases energy. The product is the minimum in which this path ends, and may not be the lowest.", "eV": {"r²SCAN+rVV10": -2.34, "HSE06-D3(BJ)": -2.48, "rev-vdW-DF2": -2.15, "RPBE": -1.59}, "agreement": "The slab's 3 methods with dispersion agree on the sign, and span 0.33 eV, or 14% of r²SCAN+rVV10's value. RPBE, without dispersion, has the same sign as r²SCAN+rVV10.", "zero_point_term_to_add_eV": {"r²SCAN+rVV10": 0.02}}, {"quantity": "reaction energy to the lowest product found", "definition": "The same equation's energy, to the lowest product of a separate search over sites and conformers, which a learned potential proposed and DFT relaxed. No path to that product was calculated. This case's series take this value. Its route or site, before it relaxed: SiHCl₂ goes to a surface Si atom and H to the other. In it Si11 is bonded to H148, Si23, Si27 and Si12; Si12 is bonded to Si145, Si28, Si24 and Si11; Si145 is bonded to H149, Cl146, Cl147 and Si12; H148 is bonded to Si11. It's the lower of the two in r²SCAN+rVV10, but in RPBE the product of the plain reaction energy lies lower.", "eV": {"r²SCAN+rVV10": -2.43, "HSE06-D3(BJ)": -2.58, "rev-vdW-DF2": -2.24, "RPBE": -1.54}, "agreement": "The slab's 3 methods with dispersion agree on the sign, and span 0.34 eV, or 14% of r²SCAN+rVV10's value. RPBE, without dispersion, has the same sign as r²SCAN+rVV10."}], "rate_constants": {"about": "log₁₀ of rates in s⁻¹ over one saddle at one site, by harmonic transition-state theory. Each takes its method's energies, and r²SCAN+rVV10's quantum vibrations of the atoms that the zero-point terms cover, with those under 50 cm⁻¹ raised to that. The spread is that of the methods with dispersion. It isn't the whole error, since tunnelling, other paths, anharmonic motion and the other atoms' entropy are left out. None is given where a barrier is too low for the theory, or from a molecule that the method binds by under 3kT. They haven't been checked against measurements, and aren't rates of growth or etching.", "tables": [{"of": "From the gas over the saddle. It's for a free site and an ideal gas at 1 Torr, and holds while adsorbed molecules mostly desorb again. None is given where they would mostly fill the site.", "rates": [{"celsius": 400, "log10_per_second": {"r²SCAN+rVV10": 2.4, "HSE06-D3(BJ)": 3.5, "rev-vdW-DF2": 1.8, "RPBE": -2.3}, "spread_in_decades": 1.7}, {"celsius": 600, "log10_per_second": {"r²SCAN+rVV10": 2.2, "HSE06-D3(BJ)": 3.1, "rev-vdW-DF2": 1.8, "RPBE": -1.4}, "spread_in_decades": 1.3}, {"celsius": 800, "log10_per_second": {"r²SCAN+rVV10": 2.1, "HSE06-D3(BJ)": 2.8, "rev-vdW-DF2": 1.7, "RPBE": -0.8}, "spread_in_decades": 1.1}, {"celsius": 1000, "log10_per_second": {"r²SCAN+rVV10": 2.1, "HSE06-D3(BJ)": 2.7, "rev-vdW-DF2": 1.8, "RPBE": -0.4}, "spread_in_decades": 0.9}]}, {"of": "From the adsorbed complex over the saddle. The molecule can desorb instead, so this doesn't rank gases by how readily they react.", "rates": [{"celsius": 400, "log10_per_second": {"r²SCAN+rVV10": 9.8, "HSE06-D3(BJ)": 9.8, "rev-vdW-DF2": 9.3, "RPBE": null}, "spread_in_decades": 0.5}, {"celsius": 600, "log10_per_second": {"r²SCAN+rVV10": 10.3, "HSE06-D3(BJ)": 10.2, "rev-vdW-DF2": 9.9, "RPBE": null}, "spread_in_decades": 0.4}, {"celsius": 800, "log10_per_second": {"r²SCAN+rVV10": 10.6, "HSE06-D3(BJ)": 10.5, "rev-vdW-DF2": 10.3, "RPBE": null}, "spread_in_decades": 0.3}, {"celsius": 1000, "log10_per_second": {"r²SCAN+rVV10": 10.8, "HSE06-D3(BJ)": 10.8, "rev-vdW-DF2": 10.5, "RPBE": null}, "spread_in_decades": 0.3}]}, {"of": "Backwards from the path's end over the saddle.", "rates": [{"celsius": 400, "log10_per_second": {"r²SCAN+rVV10": -2.8, "HSE06-D3(BJ)": -2.7, "rev-vdW-DF2": -1.9, "RPBE": -1.8}, "spread_in_decades": 0.9}, {"celsius": 600, "log10_per_second": {"r²SCAN+rVV10": 0.8, "HSE06-D3(BJ)": 0.9, "rev-vdW-DF2": 1.5, "RPBE": 1.5}, "spread_in_decades": 0.7}, {"celsius": 800, "log10_per_second": {"r²SCAN+rVV10": 3.1, "HSE06-D3(BJ)": 3.1, "rev-vdW-DF2": 3.6, "RPBE": 3.7}, "spread_in_decades": 0.5}, {"celsius": 1000, "log10_per_second": {"r²SCAN+rVV10": 4.6, "HSE06-D3(BJ)": 4.7, "rev-vdW-DF2": 5.1, "RPBE": 5.1}, "spread_in_decades": 0.5}]}]}, "notes": ["HSE06-D3(BJ)'s values are less sure, since the program warned of the surface before the step, the saddle, the path's end and the adsorbed complex (dispersion reference change)."], "states": {"about": "All of these are r²SCAN+rVV10's, unless a key names another method. An atom's number is its place in the cell, and a bonded neighbour is any atom within about 1.3 times the sum of the covalent radii, which at a saddle can be a mere contact. Energies count from the surface before the step, with any arriving gas far away. An imaginary wavenumber is from DFT's curvature along a direction that the optimiser's model gave, so its size is a lower limit. Stiff vibrations are the harmonic ones above 1300 cm⁻¹, of the atoms around the reacting bonds alone. Bader's charges are left out where their basins were doubtful, and on a slab with covalent bonds between like atoms, where their signs can mislead. Löwdin's are on another scale, and are too positive by the electrons that their orbitals miss, as their mean shows. A slab's gap and edges are those of the whole thin slab at its k-points, surface states and underside included, so they aren't the material's own. Those points omit Γ, so they can overstate even the slab's gap, and serve only to compare states. Where a molecule has no bound empty level, its LUMO is a state of its box. The dipole is the whole cell's, and is positive where its positive end is on top.", "in_order": [{"state": "the surface before the step", "is": "a minimum", "bonded_neighbours_Å": {"Si11": "Si23 2.31, Si27 2.31, Si12 2.34", "Si12": "Si11 2.34, Si28 2.38, Si24 2.39"}, "loewdin_charges_e": {"Si11": 0.24, "Si12": -0.13, "mean of all atoms": 0.04}, "gap_eV": {"r²SCAN+rVV10": 0.61, "HSE06-D3(BJ)": 0.98}, "band_edges_from_the_vacuum_eV": {"r²SCAN+rVV10": {"highest_filled": -5.31, "lowest_empty": -4.7}, "HSE06-D3(BJ)": {"highest_filled": -5.47, "lowest_empty": -4.48}}, "dipole_e_Å": -0.27}, {"state": "the arriving gas", "is": "a molecule of SiH₂Cl₂", "lengths_Å": {"Si145–H148": 1.47}, "stiff_vibrations_per_cm": [2268, 2280], "bonded_neighbours_Å": {"Si145": "H148 1.47, H149 1.47, Cl146 2.04, Cl147 2.04", "H148": "Si145 1.47"}, "loewdin_charges_e": {"Si145": 0.97, "H148": -0.08, "mean of all atoms": 0.07}, "homo_lumo_gap_eV": {"r²SCAN+rVV10": 7.38, "HSE06-D3(BJ)": 8.03}}, {"state": "the adsorbed complex", "is": "a minimum off the path, the lowest that was found with the gas whole, which may lie at another site", "energy_eV": -0.53, "lengths_Å": {"Si145–H148": 1.47, "Cl147–Si8": 2.62, "Si145–Si5": 3.79}, "stiff_vibrations_per_cm": [2267, 2304], "bonded_neighbours_Å": {"Si5": "Si6 2.35, Si21 2.39, Si17 2.39", "Si8": "Si24 2.34, Si20 2.34, Cl147 2.62, Sn7 2.70", "Si145": "H149 1.47, H148 1.47, Cl146 2.03, Cl147 2.10", "Cl147": "Si145 2.10, Si8 2.62", "H148": "Si145 1.47"}, "loewdin_charges_e": {"Si5": -0.18, "Si8": 0.2, "Si145": 0.92, "Cl147": -0.12, "H148": -0.08, "mean of all atoms": 0.04}, "gap_eV": {"r²SCAN+rVV10": 0.6, "HSE06-D3(BJ)": 0.98}, "dipole_e_Å": -0.01, "other_bonds_since_the_reactants": "Si8–Cl147 formed"}, {"state": "the path's start", "is": "a minimum", "energy_eV": -0.38, "lengths_Å": {"Si145–Si12": 3.85, "H148–Si11": 1.87, "Si145–H148": 1.53}}, {"state": "the saddle", "is": "a saddle", "energy_eV": -0.22, "lengths_Å": {"Si145–Si12": 2.85, "H148–Si11": 1.68, "Si145–H148": 1.61}, "angles_deg": {"H148–Si145–Si12": 81, "Si145–H148–Si11": 118}, "imaginary_wavenumber_per_cm": 84, "stiff_vibrations_per_cm": [1578, 2264], "bonded_neighbours_Å": {"Si11": "H148 1.68, Si23 2.34, Si27 2.34, Si12 2.38, Si145 2.82", "Si12": "Si28 2.37, Si24 2.37, Si11 2.38, Si145 2.85", "Si145": "H149 1.47, H148 1.61, Cl147 2.04, Cl146 2.08, Si11 2.82, Si12 2.85", "H148": "Si145 1.61, Si11 1.68"}, "loewdin_charges_e": {"Si11": 0.24, "Si12": -0.17, "Si145": 0.94, "H148": -0.07, "mean of all atoms": 0.04}, "gap_eV": {"r²SCAN+rVV10": 0.63, "HSE06-D3(BJ)": 1.01}, "dipole_e_Å": -0.3}, {"state": "the path's end", "is": "a minimum", "energy_eV": -2.34, "lengths_Å": {"Si145–Si12": 2.32, "H148–Si11": 1.49, "Si145–H148": 3.93}, "stiff_vibrations_per_cm": [2157, 2204], "bonded_neighbours_Å": {"Si11": "H148 1.49, Si23 2.35, Si27 2.35, Si12 2.41", "Si12": "Si145 2.32, Si28 2.36, Si24 2.36, Si11 2.41", "Si145": "H149 1.48, Cl146 2.05, Cl147 2.06, Si12 2.32", "H148": "Si11 1.49"}, "loewdin_charges_e": {"Si11": 0.16, "Si12": 0.0, "Si145": 0.81, "H148": -0.04, "mean of all atoms": 0.04}, "gap_eV": {"r²SCAN+rVV10": 0.65, "HSE06-D3(BJ)": 1.03}, "dipole_e_Å": -0.37}]}, "structures": {"about": "Positions in Å of the reacting groups and the atoms that hold them, with the vacuum along +z. The slab is periodic in its plane, so two bonded atoms may be printed a cell apart. The minima and saddles are r²SCAN+rVV10's.", "the path's start": "Si11 8.62 7.71 14.60; Si12 10.91 7.69 15.27; Si23 7.76 5.69 13.80; Si24 11.45 5.87 13.81; Si27 7.80 9.73 13.77; Si28 11.42 9.50 13.80; Si145 7.93 8.27 17.64; Cl146 6.13 9.08 18.09; Cl147 8.37 6.70 18.83; H148 7.74 7.68 16.24; H149 9.00 9.27 17.65", "the saddle": "Si11 8.57 7.71 14.63; Si12 10.89 7.69 15.15; Si23 7.77 5.67 13.82; Si24 11.46 5.83 13.79; Si27 7.80 9.74 13.77; Si28 11.43 9.55 13.77; Si145 9.15 8.02 17.38; Cl146 7.58 8.47 18.66; Cl147 9.92 6.30 18.16; H148 8.06 7.72 16.24; H149 9.91 9.27 17.38", "the path's end": "Si11 8.34 7.70 14.96; Si12 10.75 7.68 14.93; Si23 7.78 5.73 13.82; Si24 11.45 5.77 13.72; Si27 7.81 9.68 13.80; Si28 11.42 9.59 13.73; Si145 11.77 7.64 17.01; Cl146 11.06 9.18 18.17; Cl147 11.36 5.84 17.93; H148 7.89 7.70 16.38; H149 13.24 7.77 16.96"}, "notes_on_the_results": {"doubts": ["The program warned of the lowest product in HSE06-D3(BJ) (dispersion reference change)."]}, "run_times": ["relaxations with the learned potential PET-MAD and D3(BJ) (144 atoms): 76 s on 8 vCPUs (AMD EPYC).", "r²SCAN+rVV10 relaxation in our DFT code, with the learned potential PET-MAD choosing the steps, 11 runs (144 to 149 atoms): 68 to 193 s each on 16 vCPUs (AMD EPYC).", "r²SCAN+rVV10 single point in our DFT code, with a search for lower electronic states, 14 runs (144 to 149 atoms): 150 to 437 s each on 16 vCPUs (AMD EPYC, AMD EPYC 9755).", "search for the step's paths with the learned potential PET-MAD and D3(BJ), 2 runs (149 to 163 atoms): 4,018 to 4,422 s each on 16 vCPUs (AMD EPYC).", "r²SCAN+rVV10 relaxation of a molecule in our DFT code, with the learned potential PET-MAD choosing the steps (5 atoms): 17 s on 8 vCPUs (AMD EPYC).", "r²SCAN+rVV10 single point of a molecule in our DFT code, with a search for lower electronic states (5 atoms): 21 s on 8 vCPUs (AMD EPYC).", "r²SCAN+rVV10 search for saddles and their ends in our DFT code, with the learned potential PET-MAD choosing the steps (149 atoms): 1,220 s on 16 vCPUs (AMD EPYC).", "search for the lowest product with the learned potential PET-MAD and D3(BJ) (149 atoms): 349 s on 16 vCPUs (AMD EPYC).", "rev-vdW-DF2 single point in our DFT code, with a search for lower electronic states, 2 runs (144 to 149 atoms): 95 to 152 s each on 16 vCPUs (AMD EPYC, AMD EPYC 9755).", "RPBE single point in our DFT code, with a search for lower electronic states, 2 runs (144 to 149 atoms): 77 to 114 s each on 16 vCPUs (AMD EPYC, AMD EPYC 9755).", "HSE06-D3(BJ) single point in our DFT code, with a search for lower electronic states (149 atoms): 22 s on one H100.", "rev-vdW-DF2 single point of a molecule in our DFT code, with a search for lower electronic states (5 atoms): 11 s on 8 vCPUs (AMD EPYC).", "RPBE single point of a molecule in our DFT code, with a search for lower electronic states (5 atoms): 7 s on 8 vCPUs (AMD EPYC).", "HSE06-D3(BJ) single point of a molecule in our DFT code, with a search for lower electronic states (5 atoms): 16 s on 8 vCPUs (AMD EPYC).", "HSE06-D3(BJ) single point in our DFT code, with a search for lower electronic states (144 atoms): 29 s on one H200.", "rev-vdW-DF2 single points on 3 structures in our DFT code, with a search for lower electronic states (149 atoms): 379 s on 16 vCPUs (AMD EPYC).", "RPBE single points on 3 structures in our DFT code, with a search for lower electronic states (149 atoms): 216 s on 16 vCPUs (Intel Xeon).", "HSE06-D3(BJ) single points on 3 structures in our DFT code, with a search for lower electronic states (149 atoms): 70 s on one H200.", "r²SCAN+rVV10 force constants by finite differences in our DFT code, 4 runs (144 to 149 atoms): 475 to 1,363 s each on 16 vCPUs (AMD EPYC).", "r²SCAN+rVV10 force constants by finite differences in our DFT code (5 atoms): 58 s on 8 vCPUs (AMD EPYC)."]}